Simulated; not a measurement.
{"film": "amorphous Ga₂O₃", "defect": "two H in an oxygen vacancy", "method": "Plane-wave PAW DFT in VASP 6.6.1, with the potentials In_d, Ga_d_GW, Zn, O and H, at 450 eV, in a periodic amorphous cell of about 72 metal atoms, made self-consistent at the one k-point (¼, ¼, ¼). Each run begins with a rough one in PBEsol, which in a charged cell gives a BRMIX warning, as it starts from neutral atoms. Every run is a single point at a structure that r²SCAN relaxed in our DFT code, in a cell that a learned potential had quenched. A defect's structure is a minimum from a search about one site. It needn't be the lowest there, nor its charge the stable one. The cell has one defect for about 100 O, and a uniform background cancels any charge. Its O are matched to the perfect film's by the least movement, which also names any vacant site, and a distance from the defect is from the nearest of that site and its H. r²SCAN and LAK are meta-GGAs, and HSE06 is a screened hybrid. A hyperfine coupling, as ESR or ENDOR sees it, is between the cell's one unpaired electron and a nucleus, with the atoms at rest, scalar relativity and no spin–orbit coupling. It has an isotropic (Fermi contact) part and a dipolar one, and its principal values include both. The core's polarisation is included for O, and left out for the metals. The nuclear g-factors are 5.586 for ¹H, −0.758 for ¹⁷O, 1.231 for ¹¹⁵In, 1.344 for ⁶⁹Ga and 0.350 for ⁶⁷Zn, from PySCF's table. An atom's spin is that within its own sphere, so the atoms' spins add up to less than one, and H's small sphere holds only about 37% of a neutral H atom's. The spread is the share of the atoms over which the spin lies, by the participation ratio of their spins' sizes. The pattern's standard deviation is that in field of all the ESR lines together, resolved splittings included, from the couplings of all the cell's In, Ga and H, taken as those isotopes, over all directions, at a g of 2 and in a much greater field. It isn't one line's width, and where one nucleus gives most of it, ESR may see separate lines. In, Ga and Zn count as bonded to O within 2.65, 2.35 and 2.5 Å, and to H within 2.45, 2.2 and 2.25, and H to O within 1.3.", "film's_making": "The film is modelled by 8 cubic, periodic and stoichiometric cells of 180 atoms, with no surface and no hydrogen of their own. A learned potential cooled each from a melt, at 10 K/ps from 1,900 to 700 K, at no pressure. r²SCAN relaxed the cells to zero pressure, though a cube keeps a shear stress of about 1 GPa, and aged them: it put a vacancy (neutral, and +2) or a proton at each O, or a hydride beside each metal atom, relaxed, undid that and relaxed again, and kept any form that was over 0.04 eV lower with no O–O or metal–metal bond. A wider search can still find lower ones. A sputtered or ALD film isn't made so, and its structure may differ.", "known_errors": "Such a form is almost never the stable one, and many sites have none. Of about 2,100, 99% lay over the mean of the two neighbouring charges in HSE06, and a neutral H atom by 1.7 to 3.2 eV. In eight small radicals in r²SCAN, each element's largest principal values were on average within 3% of those of PySCF with all electrons. In another, whose spin lies in a p orbital of O, r²SCAN's isotropic part there was 50% too large, and HSE06's 4%. At a Zn with spin in its d shell, the core's term that is left out can exceed the isotropic coupling. In six defects' cells in r²SCAN, four k-points moved the largest isotropic coupling by at most 3%, though in three the gap closed, so a larger cell, which wasn't tried, might not hold the electron so. LAK's and HSE06's values are at r²SCAN's structure, and would differ at their own. No second code has repeated a film.", "lab_check": "Against the largest principal values at ten nuclei, of interstitial Zn in ZnSe, H in CaF₂, muonium in MgO and the radicals ZnH, GaO and InO, HSE06's median miss was 5%, with eight within 30%, which passes our bars of 15% and three quarters. r²SCAN's was 5%, and LAK's 6%. But the only Ga and In among them, in GaO and InO, were 46 and 68% too small in HSE06, 30 and 44% in r²SCAN, and 10 and 12% in LAK. We found no measured coupling of a vacancy, or in a film.", "series": "Hyperfine couplings: pairs of H in oxygen vacancies in amorphous Ga₂O₃", "cell": {"name": "cell 1, site 108", "atoms_with_no_defect": "Ga72 O108", "side_Å": 12.95, "film's_density_g/cm³": 5.26}, "charge": "+1", "hydrogen_is": "one H on metal and a hydroxyl", "metals_about_the_vacant_site_in_the_perfect_film": "Ga3", "atoms_within_4_Å_of_the_defect_or_described_below,_by_their_numbers_in_this_cell,_xyz_in_Å": "the vacant site: 0.08 0.28 -0.22; H 179: 0.00 0.00 0.00; H 180: 2.35 0.79 0.37; O 148: 2.18 1.11 1.29; Ga 55: -0.09 -0.82 1.36; Ga 56: -1.47 0.51 -1.30; Ga 33: 1.57 2.94 1.04; O 98: -0.24 1.37 -2.35; Ga 28: 1.57 1.51 -1.81; Ga 66: 3.72 0.68 2.37; O 73: -2.48 1.15 0.16; O 160: -1.91 -1.13 1.65; O 161: -1.74 -1.34 -1.69; O 108: 1.02 3.07 -0.68; O 111: 3.87 -1.06 1.90; O 93: 0.87 -2.46 -1.25; O 149: 0.04 0.15 2.93; O 99: 4.94 0.19 -0.86; O 89: 0.93 -2.36 1.47; O 168: 3.96 2.97 -0.99; O 120: 5.20 1.47 1.65; O 129: 3.18 3.65 1.55; O 91: 1.95 -0.16 -2.82; Ga 52: 4.97 -1.28 0.34; Ga 1: -2.67 0.55 1.94; Ga 21: -0.92 -2.98 -1.36; Ga 4: 5.58 1.88 -0.17; O 170: 3.64 -2.55 -0.23; Ga 62: 1.96 -3.09 0.10; O 118: 0.61 3.25 2.61; O 106: -2.87 0.96 -2.56; Ga 34: 1.72 -2.00 -2.86; O 128: 3.70 1.73 3.87; O 116: -1.69 -3.55 0.26; Ga 26: 1.49 4.60 -1.81", "electrons": "one more than O²⁻, OH⁻, H⁻ and H₂ need", "spin's_spread": {"r²SCAN": 0.023, "LAK": 0.024, "HSE06": 0.021}, "atom_with_the_most_spin_in_its_sphere": {"r²SCAN": "Ga 28", "LAK": "Ga 28", "HSE06": "Ga 28"}, "nuclei,_which_are_any_H_and_the_atoms_with_the_most_spin_or_contact_density": [{"nucleus": "¹H of atom 180", "neighbours_(and_how_many_O_each_metal_has)": "nearest O at 0.988 and 2.83 Å; its O has Ga at 1.93 Å (4 O), Ga at 1.94 Å (4 O)", "spin_in_s,_p_and_d": {"r²SCAN": "0.000 0.009 0.000", "LAK": "-0.002 0.012 0.000", "HSE06": "-0.001 0.008 0.000"}, "isotropic_coupling_MHz": {"r²SCAN": -3.7, "LAK": -10.1, "HSE06": -6.3}, "principal_values_MHz": {"r²SCAN": [-15.8, -20.1, 24.8], "LAK": [21.5, -23.4, -28.3], "HSE06": [-18.4, 22.1, -22.6]}}, {"nucleus": "¹H of atom 179", "neighbours_(and_how_many_O_each_metal_has)": "Ga at 1.59 Å (3 O), Ga at 2.02 Å (4 O); nearest O at 2.73 and 2.74 Å", "spin_in_s,_p_and_d": {"r²SCAN": "0.001 0.001 0.000", "LAK": "0.001 0.001 0.000", "HSE06": "0.000 0.001 0.000"}, "isotropic_coupling_MHz": {"r²SCAN": 4.9, "LAK": 5.0, "HSE06": 2.1}, "principal_values_MHz": {"r²SCAN": [0.7, 1.1, 12.8], "LAK": [0.8, 1.3, 13.0], "HSE06": [-2.1, -2.4, 10.7]}}, {"nucleus": "⁶⁹Ga of atom 28", "neighbours": "O at 1.89, 1.99, 2.01 and 2.02 Å; nearest metal Ga at 3.10 Å", "from_the_defect_Å": 2.43, "in_the_perfect_film": "O at 1.83, 1.85, 1.85 and 1.90 Å; nearest metal Ga at 2.80 Å", "moved_from_there_Å": 0.62, "spin_in_s,_p_and_d": {"r²SCAN": "0.189 0.095 0.008", "LAK": "0.192 0.094 0.006", "HSE06": "0.201 0.096 0.011"}, "isotropic_coupling_MHz": {"r²SCAN": 3796, "LAK": 3903, "HSE06": 3988}, "principal_values_MHz": {"r²SCAN": [3738, 3740, 3911], "LAK": [3838, 3844, 4027], "HSE06": [3927, 3930, 4107]}}, {"nucleus": "¹⁷O of atom 108", "neighbours_(and_how_many_O_each_metal_has)": "Ga at 1.81 Å (4 O), Ga at 1.96 Å (5 O), Ga at 2.01 Å (4 O)", "from_the_defect_Å": 2.83, "in_the_perfect_film": "Ga at 1.83 Å (4 O), Ga at 1.85 Å (4 O), Ga at 2.07 Å (5 O)", "moved_from_there_Å": 0.24, "spin_in_s,_p_and_d": {"r²SCAN": "0.011 0.068 0.000", "LAK": "0.011 0.069 0.000", "HSE06": "0.012 0.069 0.000"}, "isotropic_coupling_MHz": {"r²SCAN": -102, "LAK": -102, "HSE06": -102}, "principal_values_MHz": {"r²SCAN": [-88, -88, -130], "LAK": [-88, -89, -128], "HSE06": [-88, -88, -131]}}, {"nucleus": "¹⁷O of atom 91", "neighbours_(and_how_many_O_each_metal_has)": "Ga at 1.85 Å (4 O), Ga at 1.86 Å (4 O), Ga at 1.99 Å (4 O)", "from_the_defect_Å": 3.24, "in_the_perfect_film": "Ga at 1.83 Å (4 O), Ga at 1.90 Å (4 O), Ga at 1.96 Å (5 O)", "moved_from_there_Å": 0.44, "spin_in_s,_p_and_d": {"r²SCAN": "0.016 0.059 0.000", "LAK": "0.016 0.065 0.000", "HSE06": "0.017 0.058 0.000"}, "isotropic_coupling_MHz": {"r²SCAN": -149, "LAK": -149, "HSE06": -152}, "principal_values_MHz": {"r²SCAN": [-137, -138, -173], "LAK": [-137, -137, -172], "HSE06": [-140, -140, -175]}}, {"nucleus": "⁶⁹Ga of atom 55", "neighbours": "O at 1.85, 1.85 and 1.87 Å; H at 1.59 Å; nearest metal Ga at 2.98 Å", "from_the_defect_Å": 1.59, "in_the_perfect_film": "O at 1.81, 1.86, 1.88, 2.03 and 2.25 Å; nearest metal Ga at 3.07 Å", "moved_from_there_Å": 0.43, "spin_in_s,_p_and_d": {"r²SCAN": "0.006 0.006 0.000", "LAK": "0.006 0.006 0.000", "HSE06": "0.006 0.005 0.000"}, "isotropic_coupling_MHz": {"r²SCAN": 114, "LAK": 111, "HSE06": 113}, "principal_values_MHz": {"r²SCAN": [110, 110, 122], "LAK": [107, 107, 119], "HSE06": [109, 109, 120]}}, {"nucleus": "⁶⁹Ga of atom 34", "neighbours": "O at 1.83, 1.85, 1.86 and 1.88 Å; nearest metal Ga at 2.94 Å", "from_the_defect_Å": 3.86, "in_the_perfect_film": "O at 1.88, 1.89, 1.91, 1.96 and 2.03 Å; nearest metal Ga at 2.79 Å", "moved_from_there_Å": 0.11, "spin_in_s,_p_and_d": {"r²SCAN": "0.006 0.004 0.001", "LAK": "0.005 0.004 0.001", "HSE06": "0.005 0.005 0.001"}, "isotropic_coupling_MHz": {"r²SCAN": 113, "LAK": 98, "HSE06": 100}, "principal_values_MHz": {"r²SCAN": [109, 110, 120], "LAK": [94, 94, 105], "HSE06": [96, 96, 107]}}, {"nucleus": "⁶⁹Ga of atom 26", "neighbours": "O at 1.87, 1.93, 1.96, 1.96 and 2.19 Å; nearest metal Ga at 2.96 Å", "from_the_defect_Å": 4.47, "in_the_perfect_film": "O at 1.90, 1.96, 1.97, 2.00 and 2.07 Å; nearest metal Ga at 3.00 Å", "moved_from_there_Å": 0.13, "spin_in_s,_p_and_d": {"r²SCAN": "0.005 0.001 0.001", "LAK": "0.004 0.001 0.001", "HSE06": "0.004 0.001 0.001"}, "isotropic_coupling_MHz": {"r²SCAN": 94.2, "LAK": 79.6, "HSE06": 74.5}, "principal_values_MHz": {"r²SCAN": [92.7, 93.1, 96.7], "LAK": [78.0, 78.4, 82.3], "HSE06": [72.9, 73.5, 77.1]}}], "ESR_pattern's_standard_deviation_mT": {"whole": {"r²SCAN": 152.0, "LAK": 156.1, "HSE06": 159.5}, "without_the_nucleus_that_adds_most": {"r²SCAN": 9.4, "LAK": 8.3, "HSE06": 8.0}}, "run_times": ["r²SCAN single point with spin, and hyperfine couplings, in VASP (181 atoms): 2,232 s on 16 vCPUs (AMD EPYC).", "LAK single point with spin, and hyperfine couplings, in VASP (181 atoms): 1,455 s on 16 vCPUs (AMD EPYC).", "HSE06 single point with spin, and hyperfine couplings, in VASP (181 atoms): 4,930 s on 32 vCPUs (AMD EPYC)."]}